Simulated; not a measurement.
{"formula": "CuV2O6", "space_group": "C2/m", "property": "Raman spectrum", "method": {"name": "harmonic modes at Γ, from force constants by displacements in r²SCAN, and Raman tensors by perturbation theory in PBEsol, with Placzek's formula for a powder's areas at 532 nm and 300 K, off resonance", "program": "The DFT code, with our own scripts for the modes, their symmetries and their areas", "known_error": "In our tests on 11 magnets with a gap, ten of them with a U, half of 62 measured Raman lines were met within 1.2%, and nine in ten within 3.8%."}, "notes": ["Strongest means of largest area. Widths aren't calculated, and a narrow line may stand taller.", "At third order the DFT code takes a magnet only in a GGA without a U, whose gap is usually far too narrow, and the response may then be several times too large. So the lines' areas, the permittivity and any longitudinal frequency are unsettled, and nothing that rests on them counts as a value.", "Only a few kinds of bond are examined in naming a mode's motion, so it may also stretch others.", "Scattering by magnons is left out.", "Wavevectors q are in the reciprocal axes of the conventional cell.", "The remaining notes are on the crystal's structure and ground state.", "r²SCAN can choose the wrong magnetic order, or give one to a crystal that really has none."], "caution": "Some of these results are doubtful; see the notes after them.", "structure": {"cell": {"a": 9.199, "b": 3.502, "c": 6.507, "beta": 109.02}, "sites": [["Cu", "2a", 0, 0, 0], ["V", "4i", 0.1986, 0, 0.6646], ["O", "4i", 0.0372, 0, 0.7337], ["O", "4i", 0.3033, 0, 0.4278], ["O", "4i", 0.3464, 0, 0.892]], "relaxed_in": "r²SCAN", "starting_structure": "a calculated one from the Open Quantum Materials Database"}, "values": {"lines_allowed_by_symmetry": 12, "strongest_line_cm-1": null, "strongest_line_percent_of_area": null, "strongest_line_efficiency_1e-9_per_cm_per_sr": null, "total_efficiency_1e-9_per_cm_per_sr": null, "lines": [{"frequency_cm-1": 116, "symmetry": "Bg", "area_percent_of_strongest": null, "kinetic_energy_and_motion": "O 60%, V 40%"}, {"frequency_cm-1": 149, "symmetry": "Ag", "area_percent_of_strongest": null, "kinetic_energy_and_motion": "V 52%, O 48%"}, {"frequency_cm-1": 224, "symmetry": "Ag", "area_percent_of_strongest": null, "kinetic_energy_and_motion": "O 81%, V 19%"}, {"frequency_cm-1": 250, "symmetry": "Bg", "area_percent_of_strongest": null, "kinetic_energy_and_motion": "O 66%, V 34%"}, {"frequency_cm-1": 287, "symmetry": "Bg", "area_percent_of_strongest": null, "kinetic_energy_and_motion": "O 78%, V 22%"}, {"frequency_cm-1": 301, "symmetry": "Ag", "area_percent_of_strongest": null, "kinetic_energy_and_motion": "O 83%, V 17%"}, {"frequency_cm-1": 365, "symmetry": "Ag", "area_percent_of_strongest": null, "kinetic_energy_and_motion": "O 51%, V 49%"}, {"frequency_cm-1": 442, "symmetry": "Ag", "area_percent_of_strongest": null, "kinetic_energy_and_motion": "O 87%"}, {"frequency_cm-1": 524, "symmetry": "Ag", "area_percent_of_strongest": null, "kinetic_energy_and_motion": "O 95%"}, {"frequency_cm-1": 736, "symmetry": "Bg", "area_percent_of_strongest": null, "kinetic_energy_and_motion": "O 96%; stretches V–O"}, {"frequency_cm-1": 824, "symmetry": "Ag", "area_percent_of_strongest": null, "kinetic_energy_and_motion": "O 73%, V 27%; stretches V–O"}, {"frequency_cm-1": 937, "symmetry": "Ag", "area_percent_of_strongest": null, "kinetic_energy_and_motion": "O 82%, V 18%; stretches V–O"}], "optical_modes_by_where_symmetry_allows_them": {"Raman": "8Ag + 4Bg", "infrared": "4Au + 8Bu"}, "mean_electronic_permittivity_in_PBEsol": null}, "ground_state": {"method": "r²SCAN", "program": "dft", "energy_above_hull_meV_per_atom": 8, "magnetic_order": "antiferromagnetic"}, "notes_on_the_results": {"notes": ["By the unsettled areas, the line of largest area, at 116 cm⁻¹ and of symmetry Bg, has an efficiency of 12462 × 10⁻⁹ per cm and steradian, and 20% of the area of all the lines. Together, they have 62752 × 10⁻⁹ per cm and steradian.", "The line at 937 cm⁻¹ is 99% as strong as the strongest, so a small error could make them change places.", "In the vibration at 116 cm⁻¹, with the largest move of an atom taken as 0.1 Å, the first-order changes of length include −0.03 to +0.03 Å for V–O (1.65 to 1.85 Å long, and changing most at 1.85) and −0.08 to +0.08 Å for Cu–O (1.87 to 2.22 Å long, and changing most at 2.22).", "For the three strongest lines by the unsettled areas, the sites with at least 15% of the kinetic energy are: O3 (58%) and V (40%) in the Bg line at 116 cm⁻¹; O3 (58%), O1 (24%) and V (18%) in the Ag line at 937 cm⁻¹; V (49%), O1 (22%) and O3 (19%) in the Ag line at 365 cm⁻¹. An element's sites are numbered in the structure's order.", "With a least direct gap of only 0.58 eV in PBEsol, the Raman strengths are rough, and in our test a gap of 1.2 eV gave ZnO the wrong strongest line. They grow fast as a gap narrows, so any error in the gap shows in them, and a laser of 2.33 eV that is near the real gap, or above it, gives other strengths, by resonance.", "Its harmonic spectrum, by frozen waves, has a mode of 54i cm⁻¹ at q = (0, 0, 1/2), so the crystal may distort at 0 K, and all of this is for the undistorted structure.", "The remaining notes are on the crystal's structure and ground state.", "The crystal lies 8 meV per atom above another structure of this formula, one from the Materials Project in space group P-1.", "Without a U, the gap in r²SCAN of a compound with moments on an open d shell can be several times too narrow."]}, "run_times": {"this_property": ["r²SCAN finite-difference Γ-point phonons with their ground state (18 atoms, 120 k-points, spin-polarised): 26 min on 16 vCPUs (AMD EPYC).", "PBEsol single point, 2 runs (18 atoms, 60 k-points, spin-polarised): 9 to 10 s each on 4 vCPUs (AMD EPYC).", "PBEsol single point (18 atoms, 180 k-points, spin-polarised): 8 s on 16 vCPUs (AMD EPYC).", "PBEsol DFPT Raman tensors and χ⁽²⁾ with their ground state (18 atoms, 147 k-points, 576-point k-mesh for the field's response in a reduced basis, spin-polarised): 2.8 h on 32 vCPUs (AMD EPYC).", "PBEsol single point with band energies, 3 runs (18 atoms, 180 k-points, spin-polarised): from 11 s (bands at 30 k-points) to 20 s (bands at 196 k-points) on 16 vCPUs (AMD EPYC), summing to 43 s.", "Together these used 96 vCPU-hours."]}}